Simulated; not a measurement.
{"formula": "Sr4SiP4", "space_group": "P-43n", "property": "relaxed structure and formation energy", "method": {"name": "r²SCAN+rVV10", "program": "dft"}, "notes": ["A learned potential took the relaxation's first steps, and DFT finished it. No distortion of lower symmetry was looked for, except any that an order of spins or orbitals brings, so the crystal may be unstable against one.", "The hull is built from a list of measured and predicted phases of these elements, in the same method. Most of those were relaxed by a learned potential and then loosely by DFT, which in a few left the potential's cell as it was.", "A label such as Sr1 counts that element's sites, in the structure's order.", "Our list of phases has no other structure of this formula, so none was compared.", "The relaxed crystal is itself among the listed phases, one from the Materials Project.", "The gap in r²SCAN+rVV10 is typically 20 to 30% too narrow, by our tests."], "structure": {"cell": {"a": 12.406}, "sites": [["Sr", "8e", 0.146, 0.146, 0.146], ["Sr", "24i", 0.0945, 0.3543, 0.8669], ["Si", "2a", 0, 0, 0], ["Si", "6c", 0.25, 0.5, 0], ["P", "8e", 0.3942, 0.3942, 0.3942], ["P", "24i", 0.1041, 0.3499, 0.6142]], "relaxed_in": "r²SCAN+rVV10", "before_relaxation": {"source": "a calculated one from the Materials Project", "space_group": "P-43n", "cell": {"a": 12.46}, "sites": [["Sr", "8e", 0.1458, 0.1458, 0.1458], ["Sr", "24i", 0.0947, 0.3545, 0.8669], ["Si", "2a", 0, 0, 0], ["Si", "6c", 0.25, 0.5, 0], ["P", "8e", 0.3947, 0.3947, 0.3947], ["P", "24i", 0.1038, 0.3494, 0.6137]]}}, "values": {"formation_energy_eV_per_atom": -1.232, "energy_above_hull_meV_per_atom": 0, "cohesive_energy_eV_per_atom": 4.21, "band_gap_eV": 1.59, "gap_is_direct": true, "least_direct_gap_eV": 1.59, "density_g_per_cm3": 3.5, "volume_Å3_per_atom": 26.52, "magnetic_order": "none", "dimensions_of_bonding": 3, "is_polar": false, "nearest_neighbours_Å": {"Si–P": 2.27, "Sr–P": 3.09}, "neighbours": {"Sr1": "6 P (3 at 3.13 and 3 at 3.20 Å) and 1 Si at 3.14 Å [SrP₆ octahedron, angles 71 to 99°]", "Sr2": "6 P at 3.09 to 3.21 Å and 1 Si at 3.12 Å [SrP₆ octahedron, angles 70 to 102°]", "Si1": "4 P at 2.27 Å [SiP₄ tetrahedron]", "Si2": "4 P at 2.28 Å [SiP₄ tetrahedron, angles 107 to 114°]", "P1": "1 Si at 2.27 Å and 6 Sr (3 at 3.11 and 3 at 3.20 Å)", "P2": "1 Si at 2.28 Å and 6 Sr at 3.09 to 3.21 Å"}, "shortest_distances_of_other_pairs_Å": {"Sr–Sr": 3.95}, "lowest_mixture_of_other_formulas": [{"formula": "Sr5P4", "space_group": "Cmce", "share_of_atoms": 0.5, "formation_energy_eV_per_atom": -1.302, "structure_is_by_analogy": true}, {"formula": "Sr3Si2P4", "space_group": "C2/c", "share_of_atoms": 0.5, "formation_energy_eV_per_atom": -1.045, "structure_is_by_analogy": true}], "energy_above_that_mixture_meV_per_atom": -59}, "notes_on_the_results": {"notes": ["Through its 6 P, each Sr shares a face with 1 Si, edges with 12 Sr, and corners with 6 Sr (Sr–P–Sr 160 to 165°) and 3 Si. Through its 4 P, each Si shares faces with 4 Sr, and corners with 12 Sr.", "The formation energy is relative to fcc Sr (ferromagnetic in r²SCAN+rVV10, unlike the real metal; the moments lower that metal by about 8 meV per Sr atom), diamond Si and black P (measured enthalpies usually start from red P or else from white P, which lies higher).", "No moments survive from a start with parallel spins.", "The band gap is direct, at Γ."], "on_the_method": {"known_error": "On compounds with a large volume per atom in our tests, it missed measured formation enthalpies by 0.06 eV per atom and volumes by 1.7% on average. Its competing phases and elements may have used any of our builds. Put on one zero, their energies agreed within 0.13 meV per atom in nine of ten, but about one magnetic run in fifty ended in another state."}}, "run_times": {"relaxation_and_ground_state": ["The learned potential PET-MAD, first guess at the structure, which DFT may not use (72 atoms): 10 s on 4 vCPUs (Intel Xeon).", "r²SCAN+rVV10 single point, 2 runs (72 atoms): 19 s (2×2×2 k-mesh, spin-polarised) and 27 s (3×3×3 k-mesh) on 16 vCPUs.", "r²SCAN+rVV10 relaxation (72 atoms, 2×2×2 k-mesh, 4 steps): 41 s on 16 vCPUs (Intel Xeon).", "r²SCAN+rVV10 single point with band energies, 3 runs (72 atoms, 2×2×2 k-mesh): from 17 s to 33 s (both of those: bands at 6 k-points) on 16 vCPUs, summing to 76 s.", "Together these used 44 vCPU-minutes."]}}